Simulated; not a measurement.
{"formula": "CuHfF6", "space_group": "C2/m", "property": "relaxed structure and formation energy", "method": {"name": "r²SCAN+U (U = 3 eV on Cu)", "program": "dft", "known_error": "On oxides, oxysalts and halides of mono- and divalent Cu in our tests, each left out of the fit of its elements' energies, it missed measured formation enthalpies by 0.02 eV per atom on average. Its competing phases and elements may have used one too. Put on one zero, their energies agreed within 0.13 meV per atom in nine of ten, but about one magnetic run in fifty ended in another state."}, "notes": ["The values with spin–orbit coupling rest on a further run, with no atom moved and the spins started along c. All the others leave it out.", "The hull is built from a list of measured and predicted phases of these elements, in the same method. Most of those were relaxed by a learned potential and then loosely by DFT, which in a few left the potential's cell as it was.", "The energies of the metals with a U, and of O₂, F₂ and Cl₂, each have a shift that is fitted to measured formation enthalpies.", "A label such as F1 counts that element's sites, in the structure's order.", "The formation energy is relative to Cu's fitted energy, hcp Hf and F₂'s fitted energy.", "Its gap is called direct or indirect in the zone of the magnetic cell, which is twice as large as the crystal's primitive cell and folds its bands.", "In our tests on five chlorides and bromides, the gap in r²SCAN with a U was up to 1.5 eV too narrow. We have tested no fluoride, whose gap may be several eV too narrow.", "r²SCAN+U can choose the wrong magnetic order, or give one to a crystal that really has none."], "caution": "Some of these results are doubtful; see the notes after them.", "values": {"formation_energy_eV_per_atom": -3.225, "energy_above_hull_meV_per_atom": 37, "band_gap_eV": 3.05, "gap_is_direct": true, "least_direct_gap_eV": 3.05, "density_g_per_cm3": 4.75, "volume_Å3_per_atom": 15.57, "magnetic_order": "antiferromagnetic", "kind_of_order_is_decided_in_this_method": true, "net_moment_μB_per_formula_unit": 0.0, "formation_energy_with_spin_orbit_eV_per_atom": -3.223, "band_gap_with_spin_orbit_eV": 3.05, "dimensions_of_bonding": 3, "is_polar": false, "nearest_neighbours_Å": {"Cu–F": 1.9, "Hf–F": 1.99}, "neighbours": {"Cu": "6 F (2 at 1.90, 2 at 2.05 and 2 at 2.08 Å) [CuF₆ octahedron]", "Hf": "6 F (4 at 1.99 and 2 at 2.02 Å) [HfF₆ octahedron]", "F1": "1 Hf at 1.99 Å and 1 Cu at 2.08 Å (Hf–F–Cu 180°)", "F2": "1 Cu at 1.90 Å and 1 Hf at 2.02 Å (Cu–F–Hf 159°)", "F3": "1 Hf at 1.99 Å and 1 Cu at 2.05 Å (Hf–F–Cu 159°)"}, "shortest_distances_of_other_pairs_Å": {"Cu–Hf": 3.85}, "lowest_mixture_of_other_formulas": [{"formula": "HfF4", "space_group": "P4_2/m", "share_of_atoms": 0.625, "formation_energy_eV_per_atom": -4.093, "structure_is_by_analogy": true}, {"formula": "CuF2", "space_group": "P2_1/c", "share_of_atoms": 0.375, "formation_energy_eV_per_atom": -1.878, "structure_is_from": "the Materials Project"}], "energy_above_that_mixture_meV_per_atom": 37}, "structure": {"cell": {"a": 7.701, "b": 8.138, "c": 5.502, "beta": 133.75}, "sites": [["Cu", "2a", 0, 0, 0], ["Hf", "2b", 0, 0.5, 0], ["F", "4g", 0, 0.2558, 0], ["F", "4i", 0.1966, 0, 0.9083], ["F", "4i", 0.3008, 0, 0.5062]], "relaxed_in": "r²SCAN+U (U = 3 eV on Cu)", "before_relaxation": {"source": "a calculated one, made by putting other elements into a structure from the Materials Project or the Crystallography Open Database and relaxing it with the learned potential PET-OMat", "space_group": "C2/m", "cell": {"a": 7.851, "b": 7.911, "c": 5.714, "beta": 132.6}, "sites": [["Cu", "2a", 0, 0, 0], ["Hf", "2b", 0, 0.5, 0], ["F", "4g", 0, 0.2452, 0], ["F", "4i", 0.2095, 0, 0.927], ["F", "4i", 0.3068, 0, 0.5349]]}}, "notes_on_the_results": {"notes": ["DFT reaches this structure both by itself and after a learned potential has taken the relaxation's first steps. No distortion of lower symmetry was looked for, except any that an order of spins or orbitals brings, so the crystal may be unstable against one.", "The HfF₄ in the mixture lies 6 meV per atom below a measured form, which is in space group C2/c (COD 1539700).", "Another structure of this formula, one built by analogy with a form of CuZrF₆, in space group P-1, lies 5 meV per atom below the crystal, which counts as a tie, and its volume is about 9% smaller.", "Occupations of the d shells' natural orbitals, out of 1 for each spin, with U = 3 eV on Cu: Cu, majority 1.00, 0.99 × 4 and minority 1.00, 0.99 × 3, 0.15.", "The electrons with a U may settle in several states, and this is the lowest that a search found in this cell."]}, "run_times": {"relaxation_and_ground_state": ["r²SCAN+U single point, 14 runs: from 6 s (8 atoms, 4×4×4 k-mesh, light settings) to 30 s (8 atoms, 300 k-points, spin-polarised) on 4 vCPUs (AMD EPYC), summing to 3.5 min.", "r²SCAN+U single point, 2 runs (spin-polarised): 12 s (8 atoms, 360 k-points) and 30 s (16 atoms, 180 k-points) on 16 vCPUs (AMD EPYC).", "r²SCAN+U search for the lowest filling of the orbitals, 3 runs (spin-polarised, light settings): from 15 s to 18 s (both of those: 8 atoms, 3×3×3 k-mesh) on 4 vCPUs (AMD EPYC), summing to 49 s.", "r²SCAN+U relaxation (8 atoms, 75 k-points, spin-polarised, 8 steps): 13 s on 16 vCPUs (AMD EPYC).", "r²SCAN+U relaxation, 2 runs (8 atoms, spin-polarised): 17 s (48 k-points, 6 steps) and 48 s (4×4×4 k-mesh, 16 steps) on 4 vCPUs (AMD EPYC).", "r²SCAN+U single point with band energies, 4 runs (16 atoms, spin-polarised): from 8 s (24 k-points, bands at 14 k-points) to 32 s (180 k-points, bands at 81 k-points) on 16 vCPUs (AMD EPYC), summing to 96 s.", "r²SCAN+U+SOC single point with band energies (16 atoms, 24 k-points, bands at 14 k-points): 75 s on 16 vCPUs (AMD EPYC).", "Together these used 82 vCPU-minutes."]}}